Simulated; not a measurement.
{"formula": "Rb4CdCl6", "space_group": "R-3c", "property": "effective masses", "method": {"name": "r²SCAN+rVV10 without spin–orbit coupling or phonons, as the bare bands' conductivity masses, averaged over each edge's carriers at 300 K", "program": "The DFT code and BoltzTraP2 26.3.1", "known_error": "We have no test on bands as narrow as its holes', whose masses depend strongly on the functional, and whose real carriers often hop as small polarons, while in our tests the electrons' masses of 12 semiconductors were 8% off HSE06's."}, "notes": ["A carrier's mass is the harmonic mean over directions.", "The distance to the next band is the least at one k-point, among the states within 0.1 eV of the edge.", "Coordinates of k are in the reciprocal axes of the conventional cell.", "The remaining notes are on the crystal's structure and ground state.", "The gap of a halide in r²SCAN+rVV10 is typically 25 to 35% too narrow, by our tests."], "structure": {"cell": {"a": 12.319, "c": 15.5}, "sites": [["Rb", "6a", 0, 0, 0.25], ["Rb", "18e", 0.374, 0, 0.25], ["Cd", "6b", 0, 0, 0], ["Cl", "36f", 0.0281, 0.1884, 0.401]], "relaxed_in": "r²SCAN+rVV10", "starting_structure": "a measured one from the Crystallography Open Database"}, "values": {"electron_mass_mₑ": 0.51, "electron_masses_by_direction_mₑ": {"in the ab plane": 0.52, "along c": 0.5}, "electron_density_of_states_mass_mₑ": 0.5, "effective_density_of_conduction_states_at_300_K_per_cm3": 8.9e+18, "conduction_bottom_at": "Γ", "distance_to_the_next_conduction_band_eV": 0.74, "hole_mass_mₑ": 8.2, "hole_masses_by_direction_mₑ": {"in the ab plane": 7.0, "along c": 12}, "hole_density_of_states_mass_mₑ": 13, "effective_density_of_valence_states_at_300_K_per_cm3": 1.2e+21, "valence_top_at": "zone-boundary point k = (0, 0.5, 1)", "distance_to_the_next_valence_band_eV": 0.0}, "ground_state": {"method": "r²SCAN+rVV10", "program": "dft", "energy_above_hull_meV_per_atom": 0, "magnetic_order": "none"}, "run_times": {"this_property": ["r²SCAN+rVV10 single point with band energies, 5 runs (22 atoms, 3×3×3 k-mesh): from 9 s (bands at 16 k-points) to 50 s (bands at 257 k-points) on 16 vCPUs (AMD EPYC), summing to 3.0 min.", "r²SCAN+rVV10 single point with band energies (22 atoms, 3×3×3 k-mesh, bands at 3 k-points): 16 s on 4 vCPUs (AMD EPYC).", "BoltzTraP2, band interpolation and Boltzmann transport (22 atoms, 13 bands, 358 irreducible k-points): 9 s on 4 vCPUs (AMD EPYC).", "Together these used 49 vCPU-minutes."]}}